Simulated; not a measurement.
{"formula": "TaPd4Cu3", "space_group": "I4/mmm", "property": "relaxed structure and formation energy", "method": {"name": "r²SCAN", "program": "dft", "known_error": "On alloys and other crystals with few anions or none in our tests, it missed measured formation enthalpies by 0.05 eV per atom and volumes by 1.5% on average. Its competing phases and elements may have used any of our builds. Put on one zero, their energies agreed within 0.13 meV per atom in nine of ten, but about one magnetic run in fifty ended in another state."}, "notes": ["A learned potential took the relaxation's first steps, and DFT finished it. No distortion of lower symmetry was looked for, except any that an order of spins or orbitals brings, so the crystal may be unstable against one.", "The values with spin–orbit coupling rest on a further run, with no atom moved. All the others leave it out.", "The hull is built from a list of measured and predicted phases of these elements, in the same method. Most of those were relaxed by a learned potential and then loosely by DFT, which in a few left the potential's cell as it was.", "In our tests the cohesive energies of 22 transition metals missed by 0.4 eV per atom on average, and a compound carries its elements' errors in proportion.", "The states at the Fermi level are averaged over about 0.1 eV.", "A label such as Cu1 counts that element's sites, in the structure's order.", "The formation energy is relative to bcc Ta, fcc Pd (ferromagnetic in r²SCAN, unlike the real metal; the moments lower that metal by about 10 meV per Pd atom) and fcc Cu.", "Our list of phases has no other structure of this formula, so none was compared."], "values": {"formation_energy_eV_per_atom": -0.248, "energy_above_hull_meV_per_atom": 44, "cohesive_energy_eV_per_atom": 4.75, "band_gap_eV": 0.0, "states_at_fermi_level_per_eV_per_atom": 0.46, "unenhanced_sommerfeld_coefficient_mJ_per_K2_per_mol_of_atoms": 1.08, "density_g_per_cm3": 11.84, "volume_Å3_per_atom": 13.97, "magnetic_order": "none", "formation_energy_with_spin_orbit_eV_per_atom": -0.249, "band_gap_with_spin_orbit_eV": 0.0, "states_at_fermi_level_with_spin_orbit_per_eV_per_atom": 0.46, "dimensions_of_bonding": 3, "is_polar": false, "nearest_neighbours_Å": {"Pd–Cu": 2.63, "Ta–Pd": 2.67}, "neighbours": {"Ta": "8 Pd at 2.67 Å and 4 Cu at 2.78 Å [cuboctahedron]", "Pd": "6 Cu (2 at 2.63, 2 at 2.67 and 2 at 2.71 Å), 2 Ta at 2.67 Å and 4 Pd at 2.78 Å [cuboctahedron]", "Cu1": "8 Pd at 2.67 Å and 4 Ta at 2.78 Å [cuboctahedron]", "Cu2": "8 Pd (4 at 2.63 and 4 at 2.71 Å) and 4 Cu at 2.78 Å [cuboctahedron]"}, "shortest_distances_of_other_pairs_Å": {"Ta–Ta": 3.93}, "lowest_mixture_of_other_formulas": [{"formula": "PdCu3", "space_group": "P4/mmm", "share_of_atoms": 0.5, "formation_energy_eV_per_atom": -0.102, "structure_is_from": "the Materials Project"}, {"formula": "TaPd3", "space_group": "I4/mmm", "share_of_atoms": 0.5, "formation_energy_eV_per_atom": -0.481, "structure_is_from": "the Materials Project"}], "energy_above_that_mixture_meV_per_atom": 44}, "structure": {"cell": {"a": 3.927, "c": 14.494}, "sites": [["Ta", "2a", 0, 0, 0], ["Pd", "8g", 0, 0.5, 0.1253], ["Cu", "2b", 0, 0, 0.5], ["Cu", "4e", 0, 0, 0.2541]], "relaxed_in": "r²SCAN", "before_relaxation": {"source": "a calculated one from the Alexandria database", "space_group": "I4/mmm", "cell": {"a": 3.958, "c": 14.783}, "sites": [["Ta", "2a", 0, 0, 0], ["Pd", "8g", 0, 0.5, 0.1245], ["Cu", "2b", 0, 0, 0.5], ["Cu", "4e", 0, 0, 0.2541]]}}, "notes_on_the_results": {"notes": ["No lower state came from starting with parallel or opposed spins."]}, "run_times": {"relaxation_and_ground_state": ["The learned potential PET-MAD, first guess at the structure, which DFT may not use (8 atoms): 12 s on 4 vCPUs (AMD EPYC).", "r²SCAN single point, 9 runs: from 7 s (8 atoms, 392 k-points, light settings) to 26 s (16 atoms, 196 k-points, spin-polarised, light settings) on 4 vCPUs (AMD EPYC), summing to 2.0 min.", "r²SCAN single point, 2 runs (16 atoms, spin-polarised, light settings): 13 s (200 k-points) and 23 s (288 k-points) on 16 vCPUs (AMD EPYC).", "r²SCAN relaxation (8 atoms, 400 k-points, 6 steps): 21 s on 4 vCPUs (AMD EPYC).", "r²SCAN single point with band energies (8 atoms, 400 k-points, bands at 172 k-points): 20 s on 4 vCPUs (AMD EPYC).", "r²SCAN single point with density of states (8 atoms, 243 k-points, 1,944-point k-mesh for the density of states): 18 s on 4 vCPUs (AMD EPYC).", "r²SCAN+SOC single point with density of states (8 atoms, 243 k-points, 1,944-point k-mesh for the density of states): 20 s on 16 vCPUs (AMD EPYC).", "Together these used 28 vCPU-minutes."]}}